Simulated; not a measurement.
{"material": "amorphous SiO₂/largely crystalline HfO₂ with an oxide layer of 50% Ta and 50% Tl", "family": "dipole layers between amorphous silica and largely crystalline hafnia", "design": {"dopant": "Tl", "codopant": "Ta", "share": 50}, "added_cations_1e14_per_cm2": {"Ta": 3.63, "Tl": 3.63}, "method": "Learned potentials made this structure. NEP89 quenched the two films, and PET-MAD relaxed them, and then, with every mass set to 25 u, melted the middle of the stack at 5000 K, held it at 3200 K for 4.5 ps, cooled it to 1400 K in 9 ps and then to 100 K, and relaxed it. r²SCAN at 500 eV (PAW, Γ point, dipole correction) then relaxed it for up to 12 steps, towards 0.12 eV/Å. Atoms tagged 0 stayed where the potentials put them, and those tagged 2 moved as one body. The undoped stacks' and crystalline oxides' values were calculated beforehand in the DFT code, with the same PAW files. A threshold shift is the vacuum step of a blank, which is the same stack with a layer of HfO₂, less this stack's.", "check_against_measurements": "This method missed its check: for six elements, differences between mean shifts were 0.32 V off, where 0.25 was allowed and predicting no change gives 0.44. That supports a large change's direction, and not its size. The other quantities are unchecked. No measured shift was compared for Tl.", "limits": "There is no silicon channel, gate metal or fixed charge, and the layer was put at the interface by hand. The potentials have no explicit long-range electrostatics. PET-MAD's energies favour large dipoles more than r²SCAN's do, so it probably exaggerates differences between layers. The slab's free faces can set its gap. The melt's height is fixed by an assumed volume for each oxide, which the added thickness mostly repeats.", "note": "This is one small glass. Its step scatters from glass to glass by 0.6 to 1.2 V, depending on the layer, so only the mean of many is a prediction. A state's shares are as the DFT code divides it among the atoms, and another division would give other shares.", "zero_of_the_shifts": "The blank only adds HfO₂ to HfO₂, which should shift nothing, yet its vacuum step lies 0.26 ± 0.05 V from that of the stack with no layer, for an unknown cause. So the zero of these shifts is unsure by about that much, and those from the blank were mostly more negative than the measured ones.", "threshold_shift_of_all_cells_V": {"mean": -0.627, "standard_error": 0.073, "cells": 128, "mean_from_the_stack_with_no_layer": -0.362}, "r2SCAN": {"vacuum_step_hafnia_less_silica_eV": -0.482, "slab_gap_eV": 3.677, "highest_filled_state_shares": {"O": 0.68, "Si": 0.0, "Hf": 0.04, "Tl": 0.27, "Ta": 0.01}, "lowest_empty_state_shares": {"O": 0.36, "Si": 0.01, "Hf": 0.05, "Tl": 0.36, "Ta": 0.21}, "threshold_shift_V": -0.808, "largest_force_left_eV_per_angstrom": 0.093, "dopants": {"Ta": {"effective_coordination_number": 5.04, "oxygen_bond_angstrom": 1.952, "share_of_its_oxygens_on_Si": 0.11, "share_of_its_oxygens_on_Hf": 0.68}, "Tl": {"effective_coordination_number": 3.6, "oxygen_bond_angstrom": 2.641, "share_of_its_oxygens_on_Si": 0.07, "share_of_its_oxygens_on_Hf": 0.64}}, "Si_O_Si_bridges": 47, "oxygens_on_one_Si": 2, "O_O_bonds": 0}, "structure_from_the_learned_potentials": {"cell_angstrom": [10.5, 10.5, 30.0], "elements": "O Si O Si O O O Si Si Si Si O O O O O O O Si O O O O O O O O Si Si O O O Si Si Si Si O O O O O Si O Si Si O O Si O O O Si Si Si O O Si O O O O O O O O O O Si Si O O Si O O O Hf Hf O O O O Hf Hf O O Hf O O O Hf Hf O Hf O O O O O O Hf Hf Hf O Hf Hf O O O O O O O O O Hf Hf Hf O O O O Hf Hf O O O Hf O O Hf O Hf Hf O Hf O O O O Hf O O O O O Tl O O Ta Ta O O O Ta O O O Ta O Tl O Tl Tl O", "tags": "00011100100010000111001100100010110000110000111000011111110011111011111012211122112222122111112111222211121111111112222122222211112121212212222211111111111111111111", "positions_angstrom": [[5.39, 8.342, 6.094], [2.246, 3.444, 6.178], [2.34, 6.485, 8.162], [2.06, 7.91, 12.318], [9.088, 5.376, 10.909], [5.832, 9.86, 12.59], [1.194, 2.421, 5.461], [0.856, 8.887, 6.677], [7.723, 4.72, 10.327], [4.861, 2.137, 6.793], [2.404, 6.354, 6.533], [0.125, 1.775, 7.786], [9.801, 9.475, 10.491], [1.341, 10.381, 6.239], [5.27, 7.155, 8.41], [6.27, 3.005, 6.805], [5.158, 4.375, 8.653], [3.156, 3.83, 10.039], [2.084, 1.326, 11.402], [5.905, 6.348, 13.539], [3.773, 2.955, 5.886], [7.704, 4.504, 8.688], [8.761, 10.045, 12.793], [2.072, 6.795, 13.479], [3.962, 6.274, 6.164], [1.108, 8.76, 8.274], [2.208, 7.746, 10.654], [6.443, 4.4, 7.657], [5.823, 9.786, 6.708], [7.312, 9.922, 6.119], [7.442, 0.073, 10.614], [1.628, 7.661, 5.938], [5.542, 5.298, 12.412], [6.498, 2.73, 11.821], [0.986, 2.712, 8.766], [5.941, 8.342, 9.266], [6.418, 5.698, 6.665], [5.719, 9.681, 8.337], [3.468, 0.414, 11.36], [0.609, 8.63, 12.568], [4.353, 1.982, 8.344], [0.433, 1.247, 6.282], [5.031, 0.62, 6.234], [8.786, 10.09, 6.672], [10.227, 9.849, 12.02], [4.981, 8.669, 10.534], [3.394, 8.782, 12.672], [1.553, 7.498, 9.176], [9.752, 8.802, 6.409], [9.444, 0.815, 5.82], [1.853, 4.984, 5.843], [2.708, 4.209, 11.539], [0.091, 5.236, 10.318], [4.427, 9.597, 11.75], [0.761, 0.626, 12.081], [2.4, 2.738, 12.227], [7.287, 0.027, 12.231], [5.307, 2.534, 10.734], [0.121, 3.906, 9.413], [8.699, 10.322, 8.287], [7.542, 8.226, 9.555], [6.416, 5.486, 10.999], [6.025, 3.81, 12.935], [0.231, 6.616, 9.52], [1.607, 1.714, 9.9], [2.088, 3.343, 7.777], [1.289, 5.031, 11.434], [8.405, 9.63, 9.693], [4.491, 3.147, 9.452], [7.765, 3.23, 10.969], [7.022, 1.531, 12.755], [5.295, 6.881, 6.808], [1.109, 5.686, 19.192], [7.711, 0.519, 24.535], [7.382, 9.269, 22.722], [1.76, 7.555, 18.864], [7.106, 7.535, 19.016], [0.726, 7.66, 20.82], [10.151, 0.524, 24.484], [4.854, 9.275, 22.526], [3.091, 9.437, 18.844], [9.973, 2.371, 20.46], [1.02, 4.019, 23.011], [2.46, 4.018, 24.537], [4.901, 7.524, 24.484], [8.856, 5.769, 24.111], [3.622, 4.04, 20.123], [7.71, 4.019, 24.539], [2.133, 2.269, 22.723], [7.262, 4.057, 19.287], [4.595, 5.696, 20.468], [0.805, 0.607, 20.909], [9.912, 9.343, 16.962], [5.973, 0.526, 20.821], [2.461, 0.518, 24.537], [0.231, 0.58, 16.279], [8.538, 5.694, 18.403], [6.04, 3.943, 20.921], [7.383, 2.27, 22.724], [3.605, 5.768, 24.112], [3.606, 9.268, 24.111], [6.27, 4.02, 23.012], [3.401, 0.492, 20.824], [10.056, 5.738, 20.381], [9.76, 9.148, 20.398], [2.133, 9.269, 22.722], [2.66, 6.741, 17.281], [5.976, 7.617, 20.816], [6.012, 5.696, 19.038], [8.684, 7.382, 20.468], [6.383, 7.495, 17.049], [8.756, 0.495, 20.496], [6.104, 2.312, 18.875], [0.669, 3.926, 20.956], [4.616, 2.252, 20.322], [1.019, 0.519, 23.011], [8.856, 2.27, 24.112], [10.151, 4.024, 24.481], [10.105, 2.276, 22.527], [8.597, 2.474, 18.84], [7.711, 7.519, 24.536], [1.02, 7.519, 23.009], [8.856, 9.269, 24.111], [2.46, 7.518, 24.535], [10.104, 9.278, 22.525], [10.104, 5.778, 22.526], [4.595, 9.251, 20.387], [0.572, 5.96, 15.607], [8.711, 4.158, 20.635], [9.803, 2.035, 17.179], [2.133, 5.768, 22.722], [7.362, 0.539, 19.051], [6.27, 7.519, 23.011], [9.66, 3.885, 16.447], [6.27, 0.518, 23.01], [8.334, 0.575, 17.185], [7.383, 5.768, 22.725], [10.152, 7.524, 24.482], [3.487, 7.341, 20.154], [3.606, 2.268, 24.113], [4.855, 2.275, 22.528], [4.9, 4.023, 24.484], [4.901, 0.521, 24.483], [4.854, 5.778, 22.527], [5.152, 4.88, 16.125], [10.302, 4.074, 14.026], [7.777, 5.672, 15.596], [4.146, 7.438, 15.299], [2.18, 7.165, 15.47], [2.078, 0.521, 19.375], [8.487, 9.13, 18.696], [0.625, 1.914, 18.759], [1.353, 8.714, 15.831], [5.839, 6.429, 15.561], [0.611, 9.581, 18.82], [3.316, 1.752, 18.707], [10.417, 7.437, 17.815], [9.389, 6.152, 16.582], [3.923, 5.099, 12.15], [6.79, 3.144, 15.56], [5.964, 9.39, 18.891], [2.373, 4.04, 17.7], [4.736, 9.673, 16.519], [9.005, 7.912, 15.891]]}, "structure_after_r2SCAN": {"cell_angstrom": [10.5, 10.5, 30.0], "elements": "O Si O Si O O O Si Si Si Si O O O O O O O Si O O O O O O O O Si Si O O O Si Si Si Si O O O O O Si O Si Si O O Si O O O Si Si Si O O Si O O O O O O O O O O Si Si O O Si O O O Hf Hf O O O O Hf Hf O O Hf O O O Hf Hf O Hf O O O O O O Hf Hf Hf O Hf Hf O O O O O O O O O Hf Hf Hf O O O O Hf Hf O O O Hf O O Hf O Hf Hf O Hf O O O O Hf O O O O O Tl O O Ta Ta O O O Ta O O O Ta O Tl O Tl Tl O", "tags": "00011100100010000111001100100010110000110000111000011111110011111011111012211122112222122111112111222211121111111112222122222211112121212212222211111111111111111111", "positions_angstrom": [[5.39, 8.342, 6.094], [2.246, 3.444, 6.178], [2.34, 6.485, 8.162], [2.023, 7.902, 12.302], [9.079, 5.386, 10.897], [5.805, 9.86, 12.581], [1.194, 2.421, 5.461], [0.856, 8.887, 6.677], [7.722, 4.728, 10.319], [4.861, 2.137, 6.793], [2.404, 6.354, 6.533], [0.125, 1.775, 7.786], [9.785, 9.495, 10.497], [1.341, 10.381, 6.239], [5.27, 7.155, 8.41], [6.27, 3.005, 6.805], [5.158, 4.375, 8.653], [3.131, 3.819, 10.005], [2.072, 1.316, 11.392], [5.761, 6.453, 13.412], [3.773, 2.955, 5.886], [7.704, 4.504, 8.688], [8.737, 10.078, 12.786], [1.924, 6.705, 13.357], [3.962, 6.274, 6.164], [1.108, 8.76, 8.274], [2.196, 7.764, 10.64], [6.443, 4.4, 7.657], [5.823, 9.786, 6.708], [7.312, 9.922, 6.119], [7.418, 0.083, 10.608], [1.628, 7.661, 5.938], [5.501, 5.328, 12.332], [6.479, 2.753, 11.807], [0.986, 2.712, 8.766], [5.941, 8.342, 9.266], [6.418, 5.698, 6.665], [5.719, 9.681, 8.337], [3.428, 0.369, 11.363], [0.611, 8.684, 12.561], [4.353, 1.982, 8.344], [0.433, 1.247, 6.282], [5.031, 0.62, 6.234], [8.786, 10.09, 6.672], [10.206, 9.885, 12.025], [4.973, 8.654, 10.529], [3.387, 8.72, 12.677], [1.553, 7.498, 9.176], [9.752, 8.802, 6.409], [9.444, 0.815, 5.82], [1.853, 4.984, 5.843], [2.685, 4.193, 11.507], [0.082, 5.237, 10.314], [4.402, 9.563, 11.755], [0.722, 0.674, 12.07], [2.415, 2.723, 12.204], [7.255, 0.037, 12.227], [5.285, 2.538, 10.729], [0.121, 3.906, 9.413], [8.699, 10.322, 8.287], [7.541, 8.234, 9.548], [6.408, 5.509, 10.948], [6.019, 3.865, 12.892], [0.23, 6.613, 9.507], [1.611, 1.702, 9.883], [2.088, 3.343, 7.777], [1.273, 5.005, 11.409], [8.393, 9.643, 9.7], [4.479, 3.149, 9.448], [7.754, 3.237, 10.958], [6.977, 1.546, 12.736], [5.295, 6.881, 6.808], [0.615, 5.341, 18.934], [7.158, 0.178, 24.284], [6.83, 8.928, 22.471], [1.271, 7.22, 18.655], [6.634, 7.219, 18.84], [0.216, 7.321, 20.56], [9.599, 0.183, 24.233], [4.302, 8.934, 22.275], [2.602, 9.097, 18.605], [9.462, 2.036, 20.206], [0.468, 3.678, 22.76], [1.908, 3.677, 24.286], [4.349, 7.182, 24.233], [8.304, 5.428, 23.86], [3.122, 3.719, 19.81], [7.158, 3.678, 24.288], [1.581, 1.928, 22.472], [6.777, 3.72, 19.064], [4.101, 5.359, 20.209], [0.273, 0.251, 20.653], [9.397, 9.019, 16.737], [5.435, 0.198, 20.568], [1.908, 0.177, 24.286], [-0.29, 0.25, 15.99], [8.137, 5.301, 18.211], [5.504, 3.606, 20.668], [6.83, 1.929, 22.473], [3.053, 5.427, 23.861], [3.054, 8.926, 23.86], [5.718, 3.679, 22.761], [2.864, 0.165, 20.596], [9.538, 5.388, 20.105], [9.27, 8.835, 20.157], [1.58, 8.928, 22.471], [2.27, 6.37, 17.13], [5.448, 7.282, 20.586], [5.557, 5.377, 18.8], [8.187, 7.06, 20.249], [6.07, 7.248, 16.871], [8.234, 0.178, 20.24], [5.615, 1.976, 18.636], [0.15, 3.58, 20.686], [4.106, 1.921, 20.069], [0.467, 0.178, 22.76], [8.304, 1.928, 23.861], [9.599, 3.683, 24.23], [9.553, 1.935, 22.276], [8.115, 2.171, 18.562], [7.159, 7.178, 24.285], [0.468, 7.178, 22.758], [8.304, 8.928, 23.86], [1.908, 7.176, 24.284], [9.552, 8.937, 22.274], [9.552, 5.437, 22.274], [4.082, 8.918, 20.15], [0.201, 5.683, 15.37], [8.183, 3.8, 20.433], [9.321, 1.706, 16.919], [1.58, 5.426, 22.471], [6.85, 0.203, 18.802], [5.718, 7.178, 22.76], [9.293, 3.572, 16.176], [5.717, 0.177, 22.759], [7.855, 0.22, 16.95], [6.831, 5.427, 22.474], [9.599, 7.183, 24.231], [2.975, 7.003, 19.936], [3.053, 1.927, 23.862], [4.303, 1.934, 22.277], [4.348, 3.682, 24.233], [4.349, 0.18, 24.232], [4.302, 5.437, 22.276], [4.686, 4.716, 15.774], [10.15, 3.698, 13.854], [7.35, 5.339, 15.466], [3.782, 7.302, 15.233], [1.809, 6.894, 15.365], [1.578, 0.182, 19.134], [8.001, 8.807, 18.472], [0.132, 1.56, 18.5], [0.986, 8.421, 15.787], [5.457, 6.283, 15.388], [0.122, 9.252, 18.574], [2.839, 1.388, 18.447], [9.903, 7.108, 17.618], [8.986, 5.808, 16.373], [3.897, 5.094, 12.081], [6.335, 2.966, 15.493], [5.468, 9.058, 18.674], [1.924, 3.712, 17.451], [4.142, 9.564, 16.336], [8.645, 7.568, 15.596]]}, "run_times": ["melt and quench of 2 cells with the learned potential PET-MAD, 64 runs (164 atoms): 2,117 to 5,622 s each on 4 vCPUs (AMD EPYC, Intel Xeon).", "r²SCAN relaxation, 128 runs (164 atoms): 115 to 777 s each on 16 vCPUs (AMD EPYC, Intel Xeon).", "HSE06 single point, 4 runs (164 atoms): 643 to 810 s each on 16 vCPUs (AMD EPYC)."]}